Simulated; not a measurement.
{"title": "A matched pair for the selective deposition of Ru: Ru(cymene)(chd), with SiMe₃(NMe₂) as the inhibitor, on TiN(100) and on SiO₂", "precursor": "Ru(cymene)(chd) [(1,3-cyclohexadiene)(p-cymene)ruthenium]", "inhibitor": "SiMe₃(NMe₂) [(dimethylamino)trimethylsilane]", "co-reactant": "H₂ [hydrogen]", "series": ["Selective deposition: each precursor, after SiMe₃(NMe₂) [(dimethylamino)trimethylsilane], on two surfaces. The first is bare TiN(100), and the second is amorphous SiO₂ with 4.1 OH per nm²", "Selective deposition: Ru(cymene)(chd) [(1,3-cyclohexadiene)(p-cymene)ruthenium], after each inhibitor, on two surfaces. The first is bare TiN(100), and the second is amorphous SiO₂ with 4.1 OH per nm²"], "method": "Plane-wave PAW DFT, on periodic slabs. Learned potentials quenched any glass and proposed the poses and paths, and r²SCAN+rVV10 refined the lowest, so it gives the structures, bond lengths and charges. The other functionals' energies are single points on those structures, with hybrids only where the slab has a gap. A lower pose or path may exist, and only a few sorts of first reaction were searched. On a layer those were up to three sorts at what is left of the surface, and one attack on the inhibitor.", "known_errors": "Such calculations failed our test of whether they predict a measured selectivity. A kinetic rule, which we fixed beforehand, turned their energies into a call of growth on one surface, on the other, or with no selectivity. It was right for 22 of 50 published cases (44%), where always saying “no selectivity” is right for 25. Of the 25 selective cases it got 6 and had 3 backwards, and it called 9 of the other 25 selective. Where all the functionals agreed it was right for 19 of 38. On 24 further cases it got 11, as does that same guess. This tests the slabs, the energies and that rule together, and says nothing of any one energy's accuracy. The simpler comparisons of rates that are given here weren't tested themselves, and neither they nor the methods' agreement should be read as a forecast of whether or where a film grows. Each surface is one small, ideal patch, which is taken to stay as it is. A rate is that of the most reactive site that was found, however scarce, so a face with few such sites can seem as reactive as one with many. Steps, grain boundaries, dirt, later reactions, the precursor's decomposition in the gas and the growth of nuclei are left out, so a ratio of first steps' rates isn't a film's selectivity. This method's transition states missed our check against measurements: r²SCAN+rVV10 put 18 of 19, mostly of small molecules on silicon and metals, lower against the gas than experiments do, and was off by 0.38 eV on average (76% of their mean size, or 3.7 decades in a rate at 250 °C), and rev-vdW-DF2 by 0.30 eV (59%). A second check judged r²SCAN+rVV10's mean errors by pass marks that we fixed beforehand. Its measurements are mostly of small molecules, and its desorptions mostly of weakly bound ones, near 200 K. The 55 free-energy barriers to desorption from metals were 22% off, mostly too high, which passes, but is no better than guessing one value for all (rev-vdW-DF2 was 30% off, mostly too low, and misses). Without Au and Ag r²SCAN+rVV10's error is 32%, which would miss. The 31 on bare oxides and graphite were 18% off, which passes (rev-vdW-DF2 was 29% off, and misses). The 20 prefactors of desorption were 1.5 decades off, mostly too high, which only just passes, but is no better than guessing one value for all. The 16 free-energy barriers to a first reaction on metals were 26% off, mostly too low, which misses (rev-vdW-DF2 was 26% off, mostly too low, and misses). The 14 free-energy barriers to a layer's decomposition on metals were 51% off, mostly too high, which misses, and is no better than guessing one value for all (rev-vdW-DF2 was 50% off, and misses). The worst was four times too high, in a perfect layer that left its fragments no free site, and 3 more layers gave no value. The 10 chances that a precursor reacts at a collision were 4.2 decades off, too high in 8, which misses, and is no better than guessing one value for all (rev-vdW-DF2 was 4.0 decades off, too high in 8, and misses). About half of those references are our estimates from the dose that saturates a face, whereas the calculation is for its best site. The 12 chances that H₂ or CH₄ reacts at a collision with a metal were 1.6 decades off, too high in 12, which passes (rev-vdW-DF2 was 1.0 decades off, too high in 10, and passes). The 43 full layers' densities were 27% off, which misses. On metals the outcome was right for 42 of 43 molecules that react on heating, and 18 of 27 that leave whole, which misses. Another 5 of its slowest cases hadn't ended. No rate was checked for a precursor of Mo, Ru or Hf, on a native oxide, or for any precursor on a layer. The SiO₂ slab isn't in its lowest form. The values here count from the slab as it was prepared, unless they say otherwise.", "definitions": "Energies are electronic ones, in eV, with no zero-point term. A binding energy, a top and a reaction energy count from the surface and the molecule apart, and are negative where they lie lower. A reaction's top is its highest saddle, or what stands in for one, and its products may lie higher still. Its barrier is that top above the whole molecule's bound state, as it's given. No barrier was searched between that state and the gas or a path's start, so the desorption barrier is taken as the binding's size. A reaction's values are those of the site where its path was followed, and its product may lie lower at another. A table of the fastest reaction's rates takes each method's own fastest at each temperature. But on a layer each reaction's way in from the gas was followed too, and gives the top where it's the harder step. A layer's loss counts from the intact layer, with any co-reactant apart. It's that of one of the better-held molecules, so a weaker one may go sooner, and the last ones later. A method that has no value for it is given r²SCAN+rVV10's in the fates. Those and the uptakes are a freshly dosed layer's, before any co-reactant. A star marks what is bound to the surface, and ·H a molecule or ligand that has taken up a hydrogen.", "rates": {"about": "Rates are by transition-state theory, from each named method's energies on r²SCAN+rVV10's structures, with a value for each temperature. The spread is the range of the methods' logarithms. rev-vdW-DF2 and optB88-vdW are close kin, so their agreement shows little. Gases are ideal, with their translation, rigid rotation, symmetry number and spin. Calculated vibrations are r²SCAN+rVV10's harmonic ones, of the whole molecule and of the surface's light atoms that it engages. A small imaginary one counts as real, and any under 50 cm⁻¹ is raised to that. Estimated vibrations come from a rule of ours, which turns a gas's rigid motions into soft vibrations and is fitted to calculated ones, so their prefactors are only typical ones. On 919 calculated states, most of them outside that fit, it misses the free energy's thermal part by 12% on average (about 13-fold in a rate at 280 °C), and by far more with bulky ligands, so it's shifted to match a like calculated state where there is one. For a bulky precursor that is bonded or reacting on an insulator's layer, that shift instead comes from fits of ours to how tightly its structure is held, made on about 4,000 calculated states. With each face left out in turn, they miss those states' thermal part by 5% on average (about threefold in a rate at 250 °C). They're less sure in the most crowded states, and at a top that is no saddle. Every site is taken to cover 0.2 nm², to match the calculated one, to ignore its neighbours and to trap each molecule that strikes it while it's empty. Desorption follows from that by detailed balance. “At once” marks a constant over kT/h, about 10¹³ s⁻¹, where this theory fails and no spread is given. A reaction's rate is how fast an unreacted site is converted for good, if that were its only reaction. A product can fall back until its by-product leaves, or until a further step uses it up, which is assumed to take a second. Only the time that a site spends unreacted is counted, so a rate can exceed that step's. A layer's group that leaves as a molecule counts as lost only once it's in the gas. An H atom that splits off an arriving molecule on a metal is assumed not to return. The rate includes the wait for a molecule, so it can't exceed the collisions, and methods that all reach that limit may still differ on the barrier. Tunnelling, other conformers and a weakly bound molecule's free gliding are left out, so the spread isn't the whole error. These are single steps on an ideal face, and not rates of growth.", "celsius": [150, 250, 350], "pressures_Pa": {"precursor": 10, "inhibitor": 100, "co-reactant": 100}}, "surfaces": {"TiN(100)": {"is": "bare TiN(100)", "work_function_eV": {"r²SCAN+rVV10": 2.79}}, "SiO₂": {"is": "amorphous SiO₂ with 4.1 OH per nm²", "note": "This is one patch of 1.5 nm² of one glass, whose sites differ from each other and from other patches'. It has strained small rings, and hollows about 5 Å deep.", "slab's_band_edges_from_the_vacuum_eV": {"r²SCAN+rVV10": {"highest_filled": -8.15, "lowest_empty": -1.93}, "HSE06-D3(BJ)": {"highest_filled": -9.09, "lowest_empty": -1.75}}}}, "precursor_on_the_clean_surfaces": {"SiO₂": {"cell": "1.45 nm², 101 atoms before the gas, 1×1 k-points and 540 eV", "whole_molecule": {"held_by": "no bond or hydrogen bond, going by distances", "shortest_distances_Å": {"its Ru to the face's H": 2.72}, "its_most_stretched_bond": "Ru–C, by 3%", "bader_charge_of_the_bound_molecule_e": 0.1, "binding_energy_eV": {"r²SCAN+rVV10": -1.28, "rev-vdW-DF2": -1.12, "optB88-vdW": -1.56, "HSE06-D3(BJ)": -1.37, "ωB97M-V": -1.41, "spread": "0.44 eV (34%)"}, "vibrations": "calculated"}, "fastest_reaction_by_r²SCAN+rVV10_at_250_C": {"equation": "O–H* + Ru(cymene)(chd) → O–Ru(cymene)(chd·H)*", "doubts": ["Some of these results are doubtful; see the notes after them."], "sort": "addition of the face's O–H to its chd ligand and its Ru", "lengths_at_its_top_Å": {"O–H, parting": 2.16, "H–C, forming": 1.1, "Ru–O, forming": 3.05}, "bader_charge_of_the_gas's_atoms_at_its_end_e": 0.79, "reaction_energy_eV": {"r²SCAN+rVV10": -1.26, "rev-vdW-DF2": -1.03, "optB88-vdW": -1.51, "HSE06-D3(BJ)": -1.16, "ωB97M-V": -1.32, "spread": "0.48 eV (38%)"}, "vibrations": "calculated", "log10_prefactor_per_second_at_250_C": 12.0, "notes_on_the_results": {"doubts": ["By r²SCAN+rVV10 at 250 °C its product mostly falls back, so its rate rests on the assumed further step, and would be higher if that is quicker.", "Its saddle is very loose, or another motion's."]}}, "other_reactions": [{"equation": "O–H* + Ru(cymene)(chd) → O–Ru(chd)(cymene·H)*", "doubts": ["Some of these results are doubtful; see the notes after them."], "notes_on_the_results": {"doubts": ["At 250 °C its product mostly falls back.", "A path with a saddle 0.20 eV lower was passed over, for its poorer product or its other stages.", "Its reaction energy is that of a lower form of the product, to which no way was calculated."]}}, {"equation": "Ru(cymene)(chd) → Ru(cymene)* + chd, with further changes of bonds", "doubts": ["Some of these results are doubtful; see the notes after them."], "notes_on_the_results": {"doubts": ["Its saddle is very loose, or another motion's.", "Bonds other than its own changed too, and the energies include that."]}}]}}, "inhibitor_on_the_clean_surfaces": {"TiN(100)": {"cell": "1.16 nm², 104 atoms before the gas, 3×3 k-points and 510 eV", "whole_molecule": {"held_by": "1 bond between its N and the face's Ti", "shortest_distances_Å": {"its N to the face's Ti": 2.53}, "its_most_stretched_bond": "Si–N, by 3%", "bader_charge_of_the_bound_molecule_e": -0.07, "binding_energy_eV": {"r²SCAN+rVV10": -1.21, "optB88-vdW": -1.16}, "vibrations": "calculated", "desorption": {"log10_prefactor_per_second_at_250_C": 19.3, "log10_rate_constant_per_second": {"r²SCAN+rVV10": [6.1, 8.7], "rev-vdW-DF2": [8.9, 10.9, 12.2], "optB88-vdW": [6.8, 9.2, 10.8]}}}, "fastest_reaction_by_r²SCAN+rVV10_at_250_C": {"equation": "SiMe₃(NMe₂) → C₅H₁₄NSi* + H*, by C–H scission, on the face's metal atoms", "doubts": ["Some of these results are doubtful; see the notes after them."], "sort": "scission of one of its C–H bonds on the face's metal atoms", "lengths_at_its_top_Å": {"C–H, parting": 1.67}, "bader_charge_of_the_gas's_atoms_at_its_end_e": -1.1, "barrier_eV": {"r²SCAN+rVV10": 1.55, "rev-vdW-DF2": 1.55, "optB88-vdW": 1.56, "spread": "0.01 eV (1%)"}, "top_eV": {"r²SCAN+rVV10": 0.33, "rev-vdW-DF2": 0.57, "optB88-vdW": 0.41, "spread": "0.24 eV (73%)"}, "vibrations": "calculated", "notes_on_the_results": {"doubts": ["By r²SCAN+rVV10 at 250 °C its H could return within a second, so its rate holds only if that H is carried off."]}}, "log10_rate_of_the_fastest_reaction_per_site_per_second": {"r²SCAN+rVV10": [-4.5, -4.0], "rev-vdW-DF2": [-7.8, -6.7, -5.9], "optB88-vdW": [-5.9, -4.6]}, "other_reactions": [{"equation": "SiMe₃(NMe₂) → C₅H₁₄NSi* + H*, by C–H scission, with the H going to the face's N", "notes_on_the_results": {"doubts": ["At 250 °C its product mostly falls back."]}}, {"equation": "SiMe₃(NMe₂) → SiMe₃* + NMe₂*", "r²SCAN+rVV10": {"top_eV": 0.04}, "notes_on_the_results": {"doubts": ["At 250 °C its product mostly falls back."]}}]}, "SiO₂": {"cell": "1.45 nm², 101 atoms before the gas, 1×1 k-points and 540 eV", "whole_molecule": {"held_by": "1 hydrogen bond between its N and the face's H", "shortest_distances_Å": {"its N to the face's H": 1.61}, "its_most_stretched_bond": "Si–N, by 3%", "bader_charge_of_the_bound_molecule_e": 0.12, "binding_energy_eV": {"r²SCAN+rVV10": -1.08, "rev-vdW-DF2": -1.06, "HSE06-D3(BJ)": -1.18, "ωB97M-V": -1.06}, "vibrations": "calculated", "desorption": {"log10_prefactor_per_second_at_250_C": 18.4, "log10_rate_constant_per_second": {"r²SCAN+rVV10": [6.5, 8.8, 10.3], "rev-vdW-DF2": [6.8, 9.0, 10.5], "optB88-vdW": [4.0, 6.7, 8.6], "HSE06-D3(BJ)": [7.9, 9.6], "ωB97M-V": [6.9, 9.1, 10.6]}}}, "fastest_reaction_by_r²SCAN+rVV10_at_250_C": {"equation": "O–H* + SiMe₃(NMe₂) → O–SiMe₃* + HNMe₂", "doubts": ["Some of these results are doubtful; see the notes after them."], "sort": "exchange of its NMe₂ with the face's O–H", "lengths_at_its_top_Å": {"O–H, parting": 2.16, "H–N, forming": 1.02, "Si–O, forming": 1.93}, "barrier_eV": {"r²SCAN+rVV10": 0.45, "rev-vdW-DF2": 0.48, "optB88-vdW": 0.43, "HSE06-D3(BJ)": 0.54, "ωB97M-V": 0.38, "spread": "0.16 eV (36%)"}, "top_eV": {"r²SCAN+rVV10": -0.64, "rev-vdW-DF2": -0.59, "optB88-vdW": -0.87, "HSE06-D3(BJ)": -0.64, "ωB97M-V": -0.68, "spread": "0.28 eV (44%)"}, "reaction_energy_with_the_by_product_in_the_gas_eV": {"r²SCAN+rVV10": -0.99, "rev-vdW-DF2": -0.92, "optB88-vdW": -1.02, "HSE06-D3(BJ)": -1.01, "ωB97M-V": -1.0, "spread": "0.10 eV (10%)"}, "desorption_barrier_of_the_by_product_eV": {"r²SCAN+rVV10": 0.51, "rev-vdW-DF2": 0.47, "optB88-vdW": 0.66, "HSE06-D3(BJ)": 0.54, "ωB97M-V": 0.54, "spread": "0.19 eV (37%)"}, "vibrations": "calculated", "log10_prefactor_per_second_at_250_C": 12.1, "notes_on_the_results": {"doubts": ["An approximate top stands in for its transition state, so its rate is rough.", "Its top is a saddle that a separate search of ours found, and wasn't converged again here."]}}, "log10_rate_of_the_fastest_reaction_per_site_per_second": {"r²SCAN+rVV10": [4.4, 3.3, 2.6], "rev-vdW-DF2": [2.8, 2.2], "optB88-vdW": [5.2, 5.1, 4.4], "HSE06-D3(BJ)": [4.1, 3.3, 2.6], "ωB97M-V": [4.8, 3.7, 2.9]}}}, "inhibitor_layers": {"TiN(100)": {"form": "a layer of SiC₅H₁₄N from SiMe₃(NMe₂), held by C–Ti and N–Ti bonds (SiMe₃(NMe₂) → SiC₅H₁₄N* + ½ H₂)", "doubts": ["Some of these results are doubtful; see the notes after them."], "molecules_in_the_cell": 4, "molecules_per_nm2": 2.2, "height_Å": 5.5, "bonds_to_the_face": {"C–Ti": {"for_each_molecule": 1.0, "mean_Å": 2.22}, "N–Ti": {"for_each_molecule": 1.0, "mean_Å": 2.41}}, "share_of_the_face_hidden_from_above": 0.92, "widest_opening_from_above_Å": 1.5, "widest_opening_with_one_missing_Å": 5.3, "energy_of_adding_the_first_eV": {"r²SCAN+rVV10": -0.99, "rev-vdW-DF2": -0.67, "optB88-vdW": -0.88, "spread": "0.32 eV (32%)"}, "notes_on_the_results": {"doubts": ["By r²SCAN+rVV10 this form wouldn't be taken up in 100 s at 100 Pa and then stay for a second, between 100 and 300 °C, so the layer may not form.", "The program warned of the cell with 1 molecule (density in vacuum).", "The program warned of the cell with 2 molecules (density in vacuum).", "The program warned of the cell with 3 molecules (density in vacuum).", "The program warned of the cell with 4 molecules (density in vacuum).", "The program warned of the cell with 5 molecules (density in vacuum).", "The program warned of the layer with a hole (density in vacuum)."]}}, "SiO₂": {"form": "a layer of SiC₃H₉ from SiMe₃(NMe₂), held by Si–O bonds, in place of some of the face's H (SiMe₃(NMe₂) + H* → SiC₃H₉* + C₂H₇N)", "molecules_in_the_cell": 4, "molecules_per_nm2": 2.8, "height_Å": 3.1, "bonds_to_the_face": {"Si–O": {"for_each_molecule": 1.0, "mean_Å": 1.67}}, "share_of_the_face_hidden_from_above": 0.79, "widest_opening_from_above_Å": 3.2, "widest_opening_with_one_missing_Å": 5.1, "face's_protons_left_in_the_cell": {"O–H": 2}, "energy_of_adding_the_first_eV": {"r²SCAN+rVV10": -1.06, "rev-vdW-DF2": -0.97, "optB88-vdW": -1.11, "HSE06-D3(BJ)": -1.12, "ωB97M-V": -1.06, "spread": "0.15 eV (14%)"}, "loss_by_heat": {"equation": "C₃H₉OSi* + H* → C₃H₁₀OSi", "doubts": ["Some of these results are doubtful; see the notes after them."], "top_eV": {"r²SCAN+rVV10": 1.49, "rev-vdW-DF2": 1.39, "optB88-vdW": 1.46, "HSE06-D3(BJ)": 1.59, "ωB97M-V": 1.52, "spread": "0.20 eV (13%)"}, "reaction_energy_with_the_by_product_in_the_gas_eV": {"r²SCAN+rVV10": 2.16, "rev-vdW-DF2": 1.95, "optB88-vdW": 2.21, "HSE06-D3(BJ)": 2.31, "ωB97M-V": 2.17, "spread": "0.36 eV (17%)"}, "vibrations": "calculated and estimated", "log10_rate_per_molecule_per_second": {"r²SCAN+rVV10": [-5.6, -1.4, 1.1], "rev-vdW-DF2": [-3.7, -0.4, 1.9], "optB88-vdW": [-6.0, -1.5, 1.2], "HSE06-D3(BJ)": [-7.2, -2.5, 0.2], "ωB97M-V": [-5.7, -1.7, 0.8], "spread": [3.5, 2.1, 1.7]}, "notes_on_the_results": {"doubts": ["Its top has no imaginary vibration among the atoms that were moved, so it's very flat, or needs more of the face to move.", "A path with a saddle 0.28 eV lower was passed over, for its poorer product or its other stages.", "The step C₃H₉OSi* + H* → C₃H₁₀OSi uses up a cell's 2 remaining acidic H, so by itself it can take at most 2 of its 4 molecules, and only thins the layer.", "The layer is crowded, in that its weakest molecule gains 0.4 eV less than a lone one in r²SCAN+rVV10. Any one molecule's loss can relieve that, so a fast loss may only thin the layer."]}}, "loss_by_H₂": {"equation": "C₃H₉Si* + H₂ → C₃H₁₀Si + H*", "doubts": ["Some of these results are doubtful; see the notes after them."], "top_eV": {"r²SCAN+rVV10": 2.46, "rev-vdW-DF2": 2.38, "optB88-vdW": 2.44, "HSE06-D3(BJ)": 2.45, "ωB97M-V": 2.59, "spread": "0.21 eV (9%)"}, "reaction_energy_with_the_by_product_in_the_gas_eV": {"rev-vdW-DF2": 1.13, "optB88-vdW": 1.4, "HSE06-D3(BJ)": 1.21, "ωB97M-V": 1.29}, "vibrations": "calculated", "log10_rate_per_molecule_per_second": {"rev-vdW-DF2": [-24.9, -19.4, -15.7], "optB88-vdW": [-25.6, -20.0, -16.1], "HSE06-D3(BJ)": [-25.7, -16.2], "ωB97M-V": [-27.4, -21.4, -17.4]}, "notes_on_the_results": {"doubts": ["The layer is crowded, in that its weakest molecule gains 0.4 eV less than a lone one in r²SCAN+rVV10. Any one molecule's loss can relieve that, so a fast loss may only thin the layer."]}}}}, "precursor_on_a_full_layer": {"TiN(100)": "It wasn't calculated, since this layer isn't shown to stay at any of these temperatures, by any of the methods.", "SiO₂": {"note": "These take the layer as given, though r²SCAN+rVV10 doesn't show it to stay at 350 °C.", "cell": "1.45 nm², with 149 atoms in the slab and its layer, 1×1 k-points and a cutoff of 540 eV", "not_searched": ["No attack on the inhibitor was searched, since none of the usual sorts suits it and this precursor.", "The clean face's reaction O–H* + Ru(cymene)(chd) → O–Ru(chd)(cymene·H)* wasn't searched here."], "whole_molecule": {"held_by": "no bond or hydrogen bond, going by distances", "shortest_distances_Å": {"its H to an inhibitor's H": 2.09}, "height_of_its_Ru_above_the_undisturbed_layer's_highest_heavy_atom_Å": 2.3, "bader_charge_of_the_bound_molecule_e": 0.0, "binding_energy_eV": {"r²SCAN+rVV10": -0.68, "rev-vdW-DF2": -0.58, "optB88-vdW": -0.99, "HSE06-D3(BJ)": -0.73, "ωB97M-V": -0.87, "spread": "0.41 eV (60%)"}, "vibrations": "estimated", "desorption": {"log10_rate_constant_per_second": {"r²SCAN+rVV10": [12.1, "at once", "at once"], "rev-vdW-DF2": ["at once", "at once", "at once"], "optB88-vdW": [8.5, 10.5, 11.8], "HSE06-D3(BJ)": [11.6, 13.0, "at once"], "ωB97M-V": [9.9, 11.7, 12.8]}}}, "fastest_reaction_by_r²SCAN+rVV10_at_250_C": {"equation": "O–H* + Ru(cymene)(chd) → O–Ru(cymene)(chd·H)*", "doubts": ["Some of these results are doubtful; see the notes after them."], "sort": "addition of the face's O–H to its chd ligand and its Ru", "lengths_at_its_top_Å": {"O–H, parting": 1.42, "H–C, forming": 1.7, "Ru–O, forming": 2.32}, "barrier_eV": {"r²SCAN+rVV10": 3.02, "rev-vdW-DF2": 3.09, "optB88-vdW": 2.93, "HSE06-D3(BJ)": 3.28, "ωB97M-V": 3.28, "spread": "0.35 eV (12%)"}, "top_eV": {"r²SCAN+rVV10": 2.34, "rev-vdW-DF2": 2.5, "optB88-vdW": 1.94, "HSE06-D3(BJ)": 2.55, "ωB97M-V": 2.42, "spread": "0.61 eV (26%)"}, "reaction_energy_eV": {"r²SCAN+rVV10": 1.38, "rev-vdW-DF2": 1.66, "optB88-vdW": 1.05, "HSE06-D3(BJ)": 1.51, "ωB97M-V": 1.24, "spread": "0.61 eV (44%)"}, "vibrations": "estimated", "log10_prefactor_per_second_at_250_C": 12.8, "notes_on_the_results": {"doubts": ["By r²SCAN+rVV10 at 250 °C its product mostly falls back, so its rate rests on the assumed further step, and would be higher if that is quicker."]}}, "log10_rate_of_the_fastest_reaction_per_site_per_second": {"r²SCAN+rVV10": [-33.1, -29.8, -27.5], "rev-vdW-DF2": [-36.6, -32.6, -29.8], "optB88-vdW": [-29.2, -26.6, -24.8], "HSE06-D3(BJ)": [-34.7, -31.1, -28.6], "ωB97M-V": [-31.6, -28.5, -26.4], "spread": [7.4, 6.0, 5.0]}}}, "precursor_on_a_layer_with_one_molecule_missing": {"TiN(100)": "It wasn't calculated, since this layer isn't shown to stay at any of these temperatures, by any of the methods.", "SiO₂": {"note": "These take the layer as given, though r²SCAN+rVV10 doesn't show it to stay at 350 °C.", "cell": "1.45 nm², with 137 atoms in the slab and its layer, 1×1 k-points and a cutoff of 540 eV", "not_searched": ["No attack on the inhibitor was searched, since none of the usual sorts suits it and this precursor.", "The clean face's reaction O–H* + Ru(cymene)(chd) → O–Ru(chd)(cymene·H)* wasn't searched here."], "whole_molecule": {"held_by": "no bond or hydrogen bond, going by distances", "shortest_distances_Å": {"its H to an inhibitor's H": 2.06}, "height_of_its_Ru_above_the_undisturbed_layer's_highest_heavy_atom_Å": 1.1, "bader_charge_of_the_bound_molecule_e": 0.01, "binding_energy_eV": {"r²SCAN+rVV10": -0.9, "rev-vdW-DF2": -0.79, "optB88-vdW": -1.2, "HSE06-D3(BJ)": -0.96, "ωB97M-V": -1.06, "spread": "0.41 eV (46%)"}, "vibrations": "estimated", "desorption": {"log10_prefactor_per_second_at_250_C": 18.9, "log10_rate_constant_per_second": {"r²SCAN+rVV10": [9.5, 11.3, 12.5], "rev-vdW-DF2": [10.9, 12.4, "at once"], "optB88-vdW": [5.9, 8.4, 10.1], "HSE06-D3(BJ)": [8.8, 10.8, 12.1], "ωB97M-V": [9.8, 11.3]}}}, "fastest_reaction_by_r²SCAN+rVV10_at_250_C": {"equation": "O–H* + Ru(cymene)(chd) → O–Ru(cymene)(chd·H)*", "doubts": ["Some of these results are doubtful; see the notes after them."], "sort": "addition of the face's O–H to its chd ligand and its Ru", "lengths_at_its_top_Å": {"O–H, parting": 2.1, "H–C, forming": 1.11, "Ru–O, forming": 3.17}, "barrier_eV": {"r²SCAN+rVV10": 1.21, "rev-vdW-DF2": 1.31, "optB88-vdW": 1.16, "HSE06-D3(BJ)": 1.35, "ωB97M-V": 1.12, "spread": "0.23 eV (19%)"}, "top_eV": {"r²SCAN+rVV10": 0.31, "optB88-vdW": -0.04, "HSE06-D3(BJ)": 0.39, "ωB97M-V": 0.06}, "reaction_energy_eV": {"r²SCAN+rVV10": -0.15, "rev-vdW-DF2": 0.17, "optB88-vdW": -0.44, "HSE06-D3(BJ)": 0.04, "ωB97M-V": -0.4, "spread": "0.61 eV (407%)"}, "vibrations": "estimated", "log10_prefactor_per_second_at_250_C": 11.7, "notes_on_the_results": {"doubts": ["By r²SCAN+rVV10 at 250 °C its product mostly falls back, so its rate rests on the assumed further step, and would be higher if that is quicker.", "Its saddle wasn't followed down to the reactants and the products."]}}, "log10_rate_of_the_fastest_reaction_per_site_per_second": {"r²SCAN+rVV10": [-16.4, -16.5, -16.6], "rev-vdW-DF2": [-20.2, -19.6, -19.2], "optB88-vdW": [-13.0, -13.8, -14.3], "HSE06-D3(BJ)": [-18.7, -18.4, -18.1], "ωB97M-V": [-13.4, -14.1, -14.5], "spread": [7.2, 5.8, 4.9]}}}}